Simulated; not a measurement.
{"formula": "Y5Sn3", "space_group": "P6_3/mcm", "property": "dilute substitutional solute", "of": {"solute": "Al"}, "method": {"name": "r²SCAN supercell, relaxed in a fixed cell and corrected for its strain", "program": "dft", "known_error": "In pure non-magnetic metals, plain r²SCAN missed 22 measured heats of solution by 0.13 eV on average and up to 0.5, 32 changes of volume by 0.6 Å³ and up to 3.8, with transition metals' the worst, and 18 bindings with a vacancy by 0.07 eV and up to 0.2, and all three heats at saturation were 0.3 to 0.7 eV too high; no compound was checked; no magnet was checked in this functional."}, "notes": ["One atom of Al took the place of one of Sn or Y in a ferromagnetic supercell of 48 atoms that repeats every 11.1 Å, and the atoms were relaxed in the fixed cell. Each of three unlike sites was calculated.", "An element's sites are numbered in the order in which the structure lists them.", "The values leave out spin–orbit coupling."], "caution": "The crystal's structure or ground state is in some doubt; see the notes after the results.", "structure": {"cell": {"a": 8.956, "c": 6.595}, "sites": [["Y", "4d", "1/3", "2/3", 0], ["Y", "6g", 0.24, 0, 0.25], ["Sn", "6g", 0.6059, 0, 0.25]], "relaxed_in": "r²SCAN", "starting_structure": "a measured one from the Crystallography Open Database"}, "values": {"replaces": "Sn", "heat_of_solution_from_its_element_eV": -1.04, "chemical_potential_of_the_replaced_atom_for_that_heat_from_its_element_eV": -2.31, "heat_of_solution_at_saturation_eV": -0.03, "change_of_volume_Å3_per_solute_atom": -2.5}, "ground_state": {"method": "r²SCAN", "program": "dft", "energy_above_hull_meV_per_atom": 0, "magnetic_order": "ferromagnetic", "kind_of_order_is_decided_in_this_method": false}, "notes_on_the_results": {"notes": ["Its heat of solution on Sn is −1.04 eV, counted from fcc Al (space group Fm-3m), so dissolving it gives off heat. That is for the growth of the host that favours the solute most, with a chemical potential, counted from the element at 0 K, of −2.31 eV for Sn, in equilibrium with elemental Y. The heat would be 1.01 eV on Y1 and 1.28 eV on Y2, in the growth that favours each. So those differences needn't be site preferences. The Al prefers the site of Sn to that of Y1 by 2.77 eV where the host is grown poorest in Sn, and the site of Sn to that of Y1 by 0.85 eV where it is poorest in Y. At saturation the heat on Sn is −0.03 eV, with chemical potentials, counted from the elements at 0 K, of −0.92 eV for Al and −2.22 eV for Sn, in equilibrium with solid Y₅Al₂Sn from Alexandria. That heat depends on how stable solid Y₅Al₂Sn really is, for which only a predicted structure was used. With little or no cost even then, it may dissolve far beyond the dilute limit, or form a compound that isn't listed.", "With the Al on Sn, relaxing moves the nearest atoms: 9 Y by 0.04 Å inwards on average. The Al ends 0.04 Å off the site, and as nearest neighbours has 9 Y at 3.04 to 3.59 Å. By the cell's stress and the host's bulk modulus, each atom of Al would shrink the crystal by 2.5 Å³, or 9% of a mean atom's volume. This state has no moments, and no run started with one on the solute.", "On Y1 the Al would change the volume by −11.5 Å³, and has 8 Y at 3.14 to 3.80 Å and 6 Sn at 3.20 Å. On Y2 it would change the volume by −6.8 Å³, ends 0.97 Å off the site, and has 3 Sn at 3.01 to 3.46 Å and 4 Y at 3.24 to 3.28 Å.", "No site between the atoms was calculated. Each cell was relaxed again after the Al had been pushed 0.3 Å off its place, so that no symmetry could hold it. That gained no more than 0.02 eV. A lower form may still have been missed. Zero-point motion and the entropy of vibrations are left out.", "The remaining notes are on the crystal's structure and ground state.", "The magnetic order is undecided, since the lowest states are too close to rank with confidence. DFT often gives a metal weak moments that the real one lacks, so this one's may not be real."]}, "run_times": {"this_property": ["Choice of a supercell: 2 s on 16 vCPUs (AMD EPYC).", "r²SCAN single point, 2 runs (16 atoms, 324 k-points, spin-polarised): 3.0 to 7.2 min each on 4 vCPUs (Intel Xeon).", "r²SCAN single point, 8 runs: from 45 s (16 atoms, 324 k-points, spin-polarised) to 17 min (48 atoms, 108 k-points, spin-polarised) on 16 vCPUs (AMD EPYC), summing to 37 min.", "r²SCAN relaxation in a fixed cell, 11 runs (48 atoms, 3×3×3 k-mesh): from 91 s (5 steps) to 8.9 min (spin-polarised, 8 steps) on 16 vCPUs (AMD EPYC), summing to 43 min.", "Together these used 22 vCPU-hours.", "Its runs, timed or not, include those on the perfect crystal, but not any shared ones behind its elements' energies and its competing phases."]}}